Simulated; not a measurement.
{"step": "Ni(acac)2* + H* → Ni(acac)* + Hacac*", "abbreviations": {"Hacac": "acetylacetone (enol), C5H8O2", "acac": "acetylacetonate, C5H7O2"}, "face": "Ni(111)", "about": "Part of a network of reactions for the thermal atomic layer deposition of Ni on itself. The slab was cut from the crystal at rev-vdW-DF2's lattice (a = 3.497 Å), and is 6.1 Å thick, with its lowest 50% of atoms held. It's a magnet in rev-vdW-DF2, with up to 0.7 μB on an atom, and the learned potentials that proposed its structures take no spin. In rev-vdW-DF2's tests of this slab with Cl, CO and an adatom, a finer k-mesh than the energies' moved an energy of adsorption by up to 0.01 eV (0.8%), a wider cell (where the site was the same) by 0.007 eV (0.4%), and more held layers by 0.01 eV (0.6%), where the percentages are of those energies' mean size. r²SCAN+rVV10 makes the clean slab a stronger magnet than rev-vdW-DF2 does (0.81 μB an atom against 0.65), and can stand apart on it: counted from CH₄ and H₂, it puts a C atom 0.48 eV higher, against at most 0.13 on the pure metals without spin.", "method": "Plane-wave PAW DFT in our DFT code. rev-vdW-DF2 made the structures and vibrations, from starts that learned potentials proposed, and r²SCAN+rVV10, optB88-vdW and RPBE are single points on those structures. optB88-vdW is close kin to rev-vdW-DF2, so their agreement shows little, and RPBE has no dispersion, so it binds large fragments too weakly. A star marks what is adsorbed. Each fragment is alone in its cell on a clean face, where a film that grows is crowded and rough. Energies are electronic, with no zero-point energy unless they say so. The slab is Ni100, with its lowest 50 atoms held, in a cell of 1.32 nm² by 22.5 Å, with a dipole correction. Its k-mesh is 2×2 shifted for structures and 2×2 shifted for energies, which are extrapolated from a Gaussian smearing of 0.2 eV. Each energy had a search for lower electronic states. rev-vdW-DF2's also tested for a magnet, and the other methods have spin only where it found one. Wavenumbers are with the slab held still, so by the reduced mass the stretch of a bond to one of its atoms is too low, by up to about half where that atom is much the lighter. Reactants and products are each at their lowest found, and apart, from runs that aren't among those timed here. For a metal complex that any cycle doses, a whole silane, H2, O2, O3 and N2O, that is only among the forms in which it lands from the gas. Atoms count as bonded within 1.22 times the sum of their covalent radii plus 0.1 Å, and hollows of different stacking aren't told apart.", "search": "The learned potential PET-MAD began 64 scans, and refined the lowest. Another learned potential climbed from 32 copies of the lowest tops. DFT tried 2 of the lowest paths, and a lower one may exist. Moves between sites and conformers are taken to be faster than the step. One calculator jumped between all these structures, which is the likely cause of any warning on its trajectory's energy.", "known_errors": ["Against 15 barriers of small molecules on Ru, Rh, Ir and NiAl, derived from measurements (three are those of functionals that match molecular beams, one of them RPBE), the mean absolute error was 0.41 eV (46% of the mean size) in rev-vdW-DF2, 0.50 (55%) in r²SCAN+rVV10, 0.35 (39%) in optB88-vdW and 0.16 (18%) in RPBE. On average rev-vdW-DF2 put the 7 from the gas 0.56 eV (77%) too low, the 5 splittings on the surface 0.29 eV (31%) too low and the 3 recombinations 0.28 eV (22%) too high. In rev-vdW-DF2, 29 differences between them of over 0.2 eV (0.87 on average) were 58% off, and 86% had the right sign. So rev-vdW-DF2 missed our pass mark (0.2 eV and 25%, with differences under 50% off and 85% right in sign). RPBE met it. Trends between faces are barely tested. No measured case had a halogen, a precursor or a large ligand, or was on Mo or a silicide.", "In all 26 whole reactions that were checked against tabulated enthalpies (of metal halides, carbonyls and RuO₄), all four methods put the way from the gaseous precursor to the film too far uphill, by a mean 1.6 to 1.9 eV a molecule (47% to 57% of the mean size). Their spread doesn't show this error, and how it's shared among the steps is unknown.", "A random 162 steps were searched again on PET-MAD alone, about three times as hard and from another seed. In rev-vdW-DF2 its top was over 0.1 eV lower (about 14% of a typical barrier) in 24, and that much higher in 11. Only 10 of the lower ones were converged saddles that lead to the products, and those were at most 0.5 eV lower.", "As a test of the program alone, VASP made r²SCAN+rVV10 single points on the same structures for 1099 steps of smaller fragments without spin. Its barriers differed from our DFT code's by a mean 0.004 eV (0.6% of their mean size), and by at most 0.03."], "outcome": "The top is a saddle that was converged on DFT's forces, with a negative curvature along its mode. DFT relaxations from its two sides gave the structures before and after it. Those could stop at 0.05 eV/Å, so either may be a shelf and no true minimum. It's the highest point of a path of several stages, not all of which DFT followed.", "top_above_the_reactants_eV": {"rev-vdW-DF2": 1.18, "r²SCAN+rVV10": 1.28, "optB88-vdW": 1.09, "RPBE": 0.56, "range": "0.72 eV, 70% of their mean size (0.19 eV without RPBE)"}, "reaction_energy_eV": {"rev-vdW-DF2": 0.78, "r²SCAN+rVV10": 0.92, "optB88-vdW": 0.71, "RPBE": -0.58, "range": "1.50 eV, 201% of their mean size (0.21 eV without RPBE)", "signs": "differ, but only by RPBE's"}, "rates": {"about": "By transition-state theory, at kT/h over the highest in free energy of the top and the two sides, with no tunnelling, diffusion or count of equivalent paths. Where two fragments meet, a constant is per site, and is to be multiplied by both coverages. The adsorbate's atoms vibrate harmonically on a rigid slab, with imaginary modes and those under 50 cm⁻¹ raised to that, which understates the entropy of what is loosely bound.", "°C": [200, 300, 400], "forward": {"rev-vdW-DF2_zero_point_change_to_the_top_eV": 0.09, "rev-vdW-DF2_prefactor_over_the_top_at_300_°C_per_s": "2.0e+14", "log10_rate_constant_per_s": {"rev-vdW-DF2": [0.7, 3.1, 4.9], "r²SCAN+rVV10": [-0.3, 2.3, 4.2], "optB88-vdW": [1.6, 3.9, 5.5], "RPBE": [7.3, 8.6, 9.5], "range": [7.6, 6.3, 5.3], "range_without_RPBE": [1.9, 1.6, 1.3]}}, "backward": {"rev-vdW-DF2_zero_point_change_to_the_top_eV": -0.05, "rev-vdW-DF2_prefactor_over_the_top_at_300_°C_per_s": "7.3e+11", "log10_rate_constant_per_s": {"rev-vdW-DF2": [8.1, 8.8, 9.3], "r²SCAN+rVV10": [8.7, 9.2, 9.6], "optB88-vdW": [8.3, 9.0, 9.4], "RPBE": [0.2, 2.3, 3.7], "range": [8.5, 6.9, 5.9], "range_without_RPBE": [0.6, 0.4, 0.3]}}}, "in_rev-vdW-DF2": {"apart": {"Ni(acac)2*": "Ni to 2 Ni; C to 1 Ni (×4); O to 1 Ni (×3); C to 2 Ni", "H*": "H to 3 Ni", "Ni(acac)*": "Ni to 3 Ni; O to 1 Ni", "Hacac*": "C to 1 Ni (×2); O to 2 Ni; C to 2 Ni"}, "along_the_path": {"before": {"eV_against_the_top_on_the_structures_mesh": -0.1, "parting_Ni1–O7_Å": 1.95, "forming_O15–H30_Å": 0.99, "bonded": "Ni to 2 Ni; C to 1 Ni (×3); O to 2 Ni; C to 2 Ni"}, "top": {"eV_against_the_top_on_the_structures_mesh": 0.0, "parting_Ni1–O7_Å": 2.45, "forming_O15–H30_Å": 0.99, "bonded": "Ni to 3 Ni; C to 1 Ni (×3); O to 2 Ni; C to 2 Ni"}, "after": {"eV_against_the_top_on_the_structures_mesh": -0.19, "parting_Ni1–O7_Å": 4.23, "forming_O15–H30_Å": 0.99, "bonded": "Ni to 3 Ni; C to 1 Ni (×3); O to 2 Ni; C to 2 Ni"}}, "at_the_top": {"bonds_to_the_slab_Å": {"Ni1–Ni(s)": [2.29, 2.47, 2.69], "C6–Ni(s)": [1.99], "O7–Ni(s)": [2.02, 2.07], "C8–Ni(s)": [2.16, 2.24], "C10–Ni(s)": [2.01], "C22–Ni(s)": [2.15]}, "own_bonds_Å": {"C2–C6": 1.51, "C6–O7": 1.36, "C6–C8": 1.46, "C8–C10": 1.46, "C10–C11": 1.51, "C10–O15": 1.38, "C16–C20": 1.51, "Ni1–O21": 1.98, "C20–O21": 1.26, "C20–C22": 1.46, "C22–C24": 1.45, "C24–C25": 1.5, "Ni1–O29": 1.93, "C24–O29": 1.27}, "bader_charge_e": -0.51, "bader_charges_e": {"Ni1": 0.61, "C2": 0.03, "C6": 0.49, "O7": -1.05, "C8": -0.15, "C10": 0.47, "C11": 0.04, "O15": -1.06, "C16": 0.0, "C20": 0.82, "O21": -1.11, "C22": -0.15, "C24": 0.77, "C25": 0.01, "O29": -1.1}, "work_function_eV": {"clean": 5.34, "with_it": 4.17}, "d_band_centre_of_the_bonded_atoms_when_clean_eV": -1.46, "moment_of_the_cell_μB": {"clean": 64.57, "with_it": 63.75}, "largest_move_of_a_slab_atom_Å": 0.24, "wavenumbers_cm-1": "52i 56 67 69 79 105 108 113 132 141 148 153 156 165 185 190 207 210 215 229 243 251 259 274 282 358 380 381 417 430 451 460 495 536 551 589 612 657 770 799 825 882 893 909 949 970 983 984 985 993 999 1005 1063 1117 1148 1210 1212 1239 1272 1328 1335 1340 1343 1352 1374 1392 1396 1404 1406 1411 1416 1421 1423 1452 1511 2906 2906 2922 2928 2971 2973 2984 2990 2994 3019 3022 3033 3035 3063 3215", "structure_Å": "Ni1 0.00 0.00 1.93; C2 -4.46 0.22 2.91; H3 -5.46 0.66 2.97; H4 -4.00 0.23 3.92; H5 -4.54 -0.83 2.59; C6 -3.58 0.99 1.96; O7 -2.40 0.38 1.64; C8 -3.66 2.44 1.93; H9 -4.64 2.82 2.26; C10 -2.58 3.39 2.20; C11 -2.95 4.65 2.95; H12 -2.20 5.43 2.77; H13 -3.94 5.01 2.62; H14 -2.98 4.43 4.03; O15 -1.34 2.99 2.63; C16 -1.05 -3.83 3.32; H17 -0.91 -3.89 4.42; H18 -0.70 -4.76 2.86; H19 -2.13 -3.70 3.13; C20 -0.29 -2.63 2.82; O21 -0.84 -1.50 2.91; C22 1.08 -2.82 2.37; H23 1.48 -3.82 2.59; C24 2.02 -1.76 2.65; C25 3.40 -2.10 3.16; H26 4.09 -1.27 2.97; H27 3.78 -3.02 2.69; H28 3.33 -2.27 4.25; O29 1.72 -0.52 2.63; H30 -1.04 2.19 2.12; Ni(s) 0.92 1.28 0.03; Ni(s) -0.31 -0.94 -0.13; Ni(s) -1.50 1.22 0.05; Ni(s) -4.13 1.29 0.07; Ni(s) -2.81 -0.89 0.07; Ni(s) -2.81 3.43 0.21; Ni(s) 0.91 -3.02 0.24"}}, "notes": ["Whatever has over nine atoms other than H is in a wider cell than the rest. Each energy is taken against its own cell's clean slab."], "doubts": ["Some of these results are doubtful; see the notes after them."], "notes_on_the_results": {"doubts": ["Ni(acac)2* changes the cell's moment by -2.3 μB in rev-vdW-DF2, but by +0.5 in r²SCAN+rVV10, so their magnetic states may differ."]}, "run_times": ["a search for a fragment's poses with the learned potential PET-MAD (129 atoms): 4,428 s on 16 vCPUs (Intel Xeon).", "a search for a step's saddles with the learned potential PET-MAD (130 atoms): 5,828 s on 16 vCPUs (AMD EPYC).", "rev-vdW-DF2 search for a saddle and its ends in our DFT code, with the learned potential PET-MAD choosing the steps (130 atoms): 5,956 s on 16 vCPUs (Intel Xeon).", "rev-vdW-DF2 relaxation of a slab in our DFT code (100 atoms): 535 s on 16 vCPUs (Intel Xeon).", "rev-vdW-DF2 single point on a slab in our DFT code, with a search for lower electronic states, 3 runs (100 to 130 atoms): 277 to 431 s each on 16 vCPUs (AMD EPYC, Intel Xeon).", "r²SCAN+rVV10 single point on a slab in our DFT code, with a search for lower electronic states, 2 runs (100 to 130 atoms): 543 to 938 s each on 16 vCPUs (AMD EPYC).", "optB88-vdW single point on a slab in our DFT code, with a search for lower electronic states, 2 runs (100 to 130 atoms): 272 to 301 s each on 16 vCPUs (AMD EPYC).", "RPBE single point on a slab in our DFT code, with a search for lower electronic states, 2 runs (100 to 130 atoms): 229 to 354 s each on 16 vCPUs (AMD EPYC).", "searches for saddles and their ends with a learned potential, and not DFT (130 atoms): 35 s on one shared H100.", "rev-vdW-DF2 force constants of an adsorbate by finite differences in our DFT code, 5 runs (130 atoms): 1,352 to 3,201 s each on 16 vCPUs (AMD EPYC, Intel Xeon)."]}